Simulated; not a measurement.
{"formula": "Cs3Sr4F12", "space_group": "Im-3", "property": "magnetic ground state among collinear orders", "method": {"name": "r²SCAN", "program": "dft", "known_error": "On oxides and halides that come out as metals without a U in our tests, it told rightly whether a magnet has a net moment or is an antiferromagnet in 25 of 44, and gave moments to 32 of 38 that have no magnetic order. Its competing phases and elements may have used any of our builds. Put on one zero, their energies agreed within 0.13 meV per atom in nine of ten, but about one magnetic run in fifty ended in another state."}, "notes": ["The moments are spins alone, and a site's is that within a sphere whose radius is about 0.4 of its atom's shortest bond.", "r²SCAN can give a metal moments that are too large, or that the real one lacks, and can choose the wrong order."], "caution": "Some of these results are doubtful; see the notes after them.", "structure": {"cell": {"a": 9.541}, "sites": [["Cs", "6b", 0, 0.5, 0.5], ["Sr", "8c", 0.25, 0.25, 0.25], ["F", "24g", 0, 0.2467, 0.2801]], "relaxed_in": "r²SCAN", "starting_structure": "a calculated one from the Alexandria database"}, "values": {"magnetic_order": "ferromagnetic", "kind_of_order_is_decided_in_this_method": false, "net_moment_μB_per_formula_unit": 1.0, "magnetisation_T": 0.027, "site_moments_μB": {"F": 0.08}, "spin_polarisation_at_fermi_level_percent": -99, "whole_band_gap_of_the_insulating_spin_eV": 7.39, "list_of_orders": [{"order": "parallel spins", "energy_meV_per_magnetic_atom": 0}, {"order": "no moments", "energy_meV_per_magnetic_atom": 3.6}]}, "ground_state": {"method": "r²SCAN", "program": "dft", "energy_above_hull_meV_per_atom": 104}, "notes_on_the_results": {"notes": ["By their coarse meshes of k-points, the list's energies can be several meV off.", "The polarisation is averaged over about 0.1 eV, and is negative since it favours the minority spin.", "The magnetic order is undecided, since the lowest states are too close to rank with confidence. One of them has no moments, and the values are for another.", "This is the lowest state found from eight collinear starts. The list's distances and energies, per F, are from rougher runs with fewer k-points, on the structure relaxed from parallel spins. With the full k-points, and relaxed only where that promised a gain, the best other state lies 3.6 meV per F higher.", "It is a half-metal, with its gap in the majority spin. The crystal's carriers and moments are those of holes in its anions' p bands. A functional without exact exchange spreads such holes too far, and so can a hybrid on the same symmetric structure. A real crystal would probably trap them, on single anions or in bonds between two, and not be a magnetic metal."]}}